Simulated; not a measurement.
{"formula": "Ba2Cu3GaSn4", "space_group": "P-4m2", "property": "Bader charges", "method": {"name": "r²SCAN, with Bader's analysis of the density", "program": "our DFT code", "known_error": "In our tests on over 100 crystals, our DFT code's and VASP's mean charges of an element differed by 0.01 e in the median, and by about 0.3 e at most, in perchlorates, where our DFT code's match a calculation with all the electrons."}, "notes": ["Sites are numbered by element in the order of the structure's list, and are given only where an element's atoms differ by 0.05 e or more.", "A Bader charge is not an oxidation state: in a salt it's usually smaller, and in an alloy it also counts how the atoms share the space.", "Our own script averages the atoms' charges, and gives any maximum of the density on a bond between two like atoms of a non-metal or metalloid to those atoms.", "Electrons between the atoms, as in an electride, count as an atom's unless the density has a maximum there.", "The values leave out spin–orbit coupling."], "structure": {"cell": {"a": 4.645, "c": 11.161}, "sites": [["Ba", "2g", 0, 0.5, 0.2458], ["Cu", "1a", 0, 0, 0], ["Cu", "2g", 0, 0.5, 0.6274], ["Ga", "1b", 0.5, 0.5, 0], ["Sn", "1c", 0.5, 0.5, 0.5], ["Sn", "1d", 0, 0, 0.5], ["Sn", "2g", 0, 0.5, 0.8668]], "relaxed_in": "r²SCAN", "starting_structure": "a calculated one from the Alexandria database"}, "values": {"mean_charges_e": {"Ba": 1.23, "Cu": -0.35, "Ga": -0.15, "Sn": -0.31}, "charges_of_unlike_sites_e": {"Cu1": -0.27, "Cu2": -0.39, "Sn1": -0.2, "Sn2": -0.18, "Sn3": -0.44}, "mean_basin_volumes_Å3": {"Ba": 26.5, "Cu": 18.7, "Ga": 20.9, "Sn": 27.8}}, "ground_state": {"method": "r²SCAN", "program": "our DFT code", "energy_above_hull_meV_per_atom": 65, "magnetic_order": "none"}, "run_times": {"this_property": ["Our DFT code, r²SCAN single point with Bader charges (10 atoms, 384 k-points): 57 s on 4 vCPUs (AMD EPYC)."]}}